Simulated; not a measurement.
{"formula": "BaGa2O4", "space_group": "P6_3", "property": "band gap", "method": {"name": "HSE06, without phonons or spin–orbit coupling, but for the values that name the coupling", "program": "dft", "known_error": "In our tests on crystals other than halides to which it gave 4 to 6 eV, HSE06 missed 14 measured band gaps by 0.4 eV on average, nearly always too narrow, and 28 edges of absorption by as much, either way."}, "values": {"band_gap_eV": 4.84, "gap_type": "direct", "valence_top_at": "Γ", "conduction_bottom_at": "Γ", "least_direct_gap_eV": 4.84, "band_gap_with_spin_orbit_eV": 4.83}, "structure": {"cell": {"a": 10.719, "c": 8.836}, "sites": [["Ba", "2a", 0, 0, 0], ["Ba", "6c", 0.018, 0.5078, 0.4805], ["Ga", "2b", "1/3", "2/3", 0.283], ["Ga", "2b", "1/3", "2/3", 0.7056], ["Ga", "6c", 0.1493, 0.8258, 0.7879], ["Ga", "6c", 0.152, 0.8228, 0.1726], ["O", "2b", "1/3", "2/3", 0.4947], ["O", "6c", 0.0014, 0.6851, 0.6728], ["O", "6c", 0.0072, 0.8327, 0.271], ["O", "6c", 0.0763, 0.7721, 0.9804], ["O", "6c", 0.1696, 0.6672, 0.2295], ["O", "6c", 0.1746, 0.4955, 0.7631]], "relaxed_in": "r²SCAN", "starting_structure": "a calculated one from the Materials Project"}, "ground_state": {"method": "r²SCAN", "program": "dft", "energy_above_hull_meV_per_atom": 6, "band_gap_eV": 3.76, "magnetic_order": "none"}, "notes_on_the_results": {"notes": ["The gap with spin–orbit coupling is HSE06's, less the 0.01 eV that the coupling takes from the gap in r²SCAN on this structure.", "The remaining notes are on the crystal's structure and ground state.", "The crystal lies 6 meV per atom above another structure of this formula, one built by analogy with a form of BaFe₂O₄, in space group Cmc2_1."]}, "run_times": {"this_property": ["HSE06 single point with band energies (56 atoms, 12 k-points, bands at 4 k-points): 73 s on 32 vCPUs (AMD EPYC).", "r²SCAN+SOC single point with band energies (56 atoms, 3×3×3 k-mesh, with a search for the band edges over many further k-points): 5.6 min on 16 vCPUs (AMD EPYC).", "Together these used 2.1 vCPU-hours.", "Of these, the runs added for a study of the band edges with spin–orbit coupling (methods run: r²SCAN+SOC) used 89 vCPU-minutes.", "A calculation may also rest on runs that weren't added for it."]}}